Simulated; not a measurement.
{"material": "HfO2 with Gd on 12.5% of the cation sites, Si on 6.25% of the cation sites and compensating vacancies on 3.12% of the O sites, stress-free", "wanted": "its permittivity, stiffness and piezoelectric constants", "series": ["Fluorite oxides with 4 Gd on cation sites, 2 Si on cation sites and 2 anion vacancies, in a cell of 32 formula units, stress-free: the host changes", "HfO2 with 4 X on cation sites, 2 Si on cation sites and 2 anion vacancies, in a cell of 32 formula units, stress-free: the element X changes", "HfO2 with 2n Gd on cation sites, n Si on cation sites and n anion vacancies, in a cell of 32 formula units, stress-free: the number n changes", "HfO2 with 4 Gd on cation sites, 2 X on cation sites and 2 anion vacancies, in a cell of 32 formula units, stress-free: the element X changes"], "method": "Plane-wave PAW DFT in our DFT code, at 0 K, in a neutral periodic cell of 32 formula units, Hf26Gd4Si2O62, with a smooth cutoff centred at 570 eV (510 in HSE06). Structures were searched with the learned potential PET-MAD, and relaxed on the forces of r²SCAN+rVV10. The cations are in one fixed quasi-random arrangement. Vacancies and guest anions are on the lowest sites that a search of each stress-free phase found. The search for the tetragonal phase leans against forms in which Hf and Zr lose their eighth bond, so such a form can lie lower. The cell's edges are relaxed and its angles held, but for the monoclinic one. The 4f shell of Gd is held in the core. Values in r²SCAN, PBEsol, LDA and HSE06 are each relaxed again in that functional, on its own lattice. Gaps are between the last filled and the first empty level on four k-points that include Γ, after a search for lower electronic states. Optical permittivities and Born charges are by perturbation theory, on k-points that our DFT code refines. The ions' harmonic response, the stiffness and the Berry phases are by finite differences on the k-point (¼, ¼, ¼), and in HSE06 on those four points.", "definitions": "Permittivities are relative and at fixed strain, stiffnesses are at fixed field, and piezoelectric constants are the proper ones. All are those of one domain, with no part from moving walls, hopping defects or a change of phase. Axes 1, 2 and 3 are x, y and z, which lie along or near each cell's a, b and c. In the polar phase a is the long axis, and c points along the polarisation as counted from the fluorite structure. The tetragonal phase has a cell like the fluorite's, and its fourfold axis is that of its largest shift, which is usually a. d33f is along c, with the plane across it clamped. A mean is a third of the trace. The effective polar frequency is that at which one vibration with all the Born charges' strength would give the ions' part of the permittivity. The shifts are means along axis 3, for a field or a strain along it, and linearity is tested only there. Coordinations are Hoppe's effective ones.", "known_errors": ["Mean errors of r²SCAN+rVV10 against measurements at room temperature, with marks that were set beforehand: monoclinic and polar fluorites' static permittivity, 17% on 4 values (mark 25%); bulk yttria-stabilised zirconia's static permittivity, 21% on 4 values (mark 20%) and 44% on 1 change with doping, which misses; doped tetragonal and cubic films' static permittivity, 41% on 6 values (mark 25%), which misses; yttria-stabilised zirconia's optical permittivity, 9% on 1 value (mark 10%).", "For HfO2 and its alloys alone, the sizes were off by these amounts: static permittivity −31 to +145% (8 values).", "For ZrO2 and its alloys alone, the sizes were off by these amounts: static permittivity −11 to +27% (6 values); optical permittivity +9% (1 value).", "Laboratories differ by up to about half on these permittivities. Stiffnesses, piezoelectric constants, strained films and uncompensated vacancies weren't checked against measurements.", "Against denser k-meshes, in one or two doped cells, the semilocal permittivities, stiffnesses and e33 moved by 0.2% at most, and the shears' e by under 2%, but the one k-point splits tetragonal HfO2's two equal principal values by up to 6%.", "In 16 polar cells VASP, along our DFT code's patterns of shifts, differed on average by 2.9% in the ions' part of ε33, 3.7% in e33 and 0.6% in C33.", "In 3 doped hafnias, the standard deviation between two or three quasi-random arrangements was 0 to 2% in the monoclinic phase's mean static permittivity, 1 to 5% in the polar one's, 18 to 39% in the tetragonal one's and 7 to 43% in e33.", "In 5 doped zirconias, the standard deviation between two or three quasi-random arrangements was 0 to 1% in the monoclinic phase's mean static permittivity, 1 to 10% in the polar one's, 2 to 7% in the tetragonal one's and 3 to 32% in e33."], "doubts": ["Some of these results are doubtful; see the notes after them."], "phases": {"polar orthorhombic (Pca2₁)": {"mean_static_permittivity": {"r²SCAN+rVV10": 34.7, "r²SCAN": 28.4, "PBEsol": 42.8, "LDA": 24.9}, "static_permittivity_11_22_33": {"r²SCAN+rVV10": [19.0, 33.7, 51.3], "r²SCAN": [20.6, 26.1, 38.6], "PBEsol": [20.7, 41.2, 66.6], "LDA": [19.4, 25.3, 29.9]}, "mean_optical_permittivity": {"r²SCAN+rVV10": 4.48, "r²SCAN": 4.43, "PBEsol": 4.85, "LDA": 4.9}, "e33_C_per_m2": {"r²SCAN+rVV10": -4.85, "r²SCAN": -1.01, "PBEsol": -7.16, "LDA": -1.46}, "e31_C_per_m2": {"r²SCAN+rVV10": -5.61, "r²SCAN": -1.75, "PBEsol": -7.89, "LDA": -1.47}, "e32_C_per_m2": {"r²SCAN+rVV10": -4.2, "r²SCAN": -1.56, "PBEsol": -6.0, "LDA": -1.37}, "e15_C_per_m2": {"r²SCAN+rVV10": -0.08, "r²SCAN": -0.04, "PBEsol": 0.0, "LDA": -0.03}, "e24_C_per_m2": {"r²SCAN+rVV10": 0.6, "r²SCAN": 0.86, "PBEsol": 0.47, "LDA": 0.73}, "d33_pm_per_V": {"r²SCAN+rVV10": -16.7, "r²SCAN": -0.9, "PBEsol": -63.1, "LDA": -2.8}, "d31_pm_per_V": {"r²SCAN+rVV10": -35.6, "r²SCAN": -6.4, "PBEsol": -119.0, "LDA": -4.0}, "d32_pm_per_V": {"r²SCAN+rVV10": -7.7, "r²SCAN": -2.5, "PBEsol": -29.1, "LDA": -1.9}, "d15_pm_per_V": {"r²SCAN+rVV10": -1.3, "r²SCAN": -0.4, "PBEsol": 6.8, "LDA": -0.2}, "d24_pm_per_V": {"r²SCAN+rVV10": 5.8, "r²SCAN": 14.9, "PBEsol": -21.0, "LDA": 10.4}, "d33f_pm_per_V": {"r²SCAN+rVV10": -18.56, "r²SCAN": -3.15, "PBEsol": -36.9, "LDA": -4.38}, "C11_C22_C33_GPa": {"r²SCAN+rVV10": [162, 308, 265], "r²SCAN": [216, 340, 319], "PBEsol": [110, 264, 204], "LDA": [272, 357, 339]}, "C23_C13_C12_GPa": {"r²SCAN+rVV10": [55, 7, 33], "r²SCAN": [103, 74, 88], "PBEsol": [15, -38, -5], "LDA": [112, 86, 103]}, "C44_C55_C66_GPa": {"r²SCAN+rVV10": [65, 49, 85], "r²SCAN": [58, 43, 75], "PBEsol": [60, 45, 80], "LDA": [70, 56, 94]}, "Hill_bulk_and_shear_moduli_GPa": {"r²SCAN+rVV10": [95, 78], "r²SCAN": [151, 71], "PBEsol": [47, 69], "LDA": [171, 85]}, "gap_eV": {"r²SCAN+rVV10": 4.43, "r²SCAN": 4.61, "PBEsol": 3.96, "LDA": 3.92}, "lattice_constants_A": {"r²SCAN+rVV10": [5.283, 5.07, 5.108], "r²SCAN": [5.319, 5.085, 5.127], "PBEsol": [5.276, 5.068, 5.106], "LDA": [5.202, 5.024, 5.056]}, "no_value": {"HSE06": "It distorted past our own limits for counting it as that phase, or changed its variant. It ended 0.36 Å rms from the pure polar phase, with 4 atoms over 0.7 Å from its sites, and 44% of the way to the tetragonal phase."}, "what_explains_them_in_r²SCAN+rVV10": {"volume_per_cation_site_A3": 34.2, "density_g_per_cm3": 9.586, "by_element": {"Gd": {"coordination": 6.8, "bond_A": 2.317, "bader_charge_e": 2.22, "mean_born_charge_e": 4.01, "shift_against_O_pm_per_MV_per_cm": 3.12, "shift_against_O_pm_per_percent_of_strain": -4.59}, "Hf": {"coordination": 6.2, "bond_A": 2.113, "bader_charge_e": 2.72, "mean_born_charge_e": 5.13, "shift_against_O_pm_per_MV_per_cm": 2.26, "shift_against_O_pm_per_percent_of_strain": -2.43}, "Si": {"coordination": 4.0, "bond_A": 1.661, "bader_charge_e": 3.3, "mean_born_charge_e": 3.68, "shift_against_O_pm_per_MV_per_cm": 0.79, "shift_against_O_pm_per_percent_of_strain": -1.54}, "O": {"coordination": 2.9, "bond_A": 2.065, "bader_charge_e": -1.39, "mean_born_charge_e": -2.53}}, "largest_shear_stress_that_the_held_shape_leaves_GPa": 2.1, "anions'_mean_polar_shift_A": 0.156, "vacancies'_and_guest_anions'_sites": [{"what": "anion vacancy", "bonded_sites": ["Hf", "Hf", "Si"], "nearest_dopant_A": 2.2, "nearest_vacancy_A": 3.0}, {"what": "anion vacancy", "bonded_sites": ["Hf", "Si", "Si"], "nearest_dopant_A": 2.0, "nearest_vacancy_A": 3.0}], "effective_polar_frequency_per_cm": 219, "ions'_part_of_the_permittivity_33": {"linear": 46.9, "between fields of ±1 MV/cm": 45.4}, "with_the_ions_clamped": {"e33_C_per_m2": 0.41, "C33_GPa": 433}, "ions'_part_of_e33_C_per_m2": {"linear": -5.26, "between strains of ±0.5%": -4.43}}}, "tetragonal (P4₂/nmc)": {"mean_static_permittivity": {"r²SCAN+rVV10": 24.7, "r²SCAN": 25.5, "PBEsol": 26.2, "LDA": 24.8, "HSE06": 24.4}, "static_permittivity's_principal_values": {"r²SCAN+rVV10": [20.8, 25.5, 27.8], "r²SCAN": [21.6, 26.4, 28.5], "PBEsol": [22.1, 27.4, 29.2], "LDA": [21.2, 26.3, 26.8], "HSE06": [20.9, 25.5, 26.8]}, "mean_optical_permittivity": {"r²SCAN+rVV10": 4.54, "r²SCAN": 4.51, "PBEsol": 4.92, "LDA": 4.94, "HSE06": 4.24}, "Hill_bulk_and_shear_moduli_GPa": {"r²SCAN+rVV10": [195, 82]}, "gap_eV": {"r²SCAN+rVV10": 4.82, "r²SCAN": 4.86, "PBEsol": 4.29, "LDA": 4.23, "HSE06": 6.03}, "lattice_constants_A": {"r²SCAN+rVV10": [5.148, 5.108, 5.107], "r²SCAN": [5.17, 5.119, 5.122], "PBEsol": [5.146, 5.103, 5.105], "LDA": [5.09, 5.062, 5.058], "HSE06": [5.172, 5.12, 5.123]}, "share_of_Hf_and_Zr_with_eight_bonds_of_those_that_vacancies_allow": {"r²SCAN+rVV10": 0.41, "r²SCAN": 0.36, "PBEsol": 0.41, "LDA": 0.41, "HSE06": 0.36}, "what_explains_them_in_r²SCAN+rVV10": {"volume_per_cation_site_A3": 33.57, "density_g_per_cm3": 9.766, "by_element": {"Gd": {"coordination": 7.2, "bond_A": 2.327, "bader_charge_e": 2.21, "mean_born_charge_e": 4.0, "shift_against_O_pm_per_MV_per_cm": 0.78}, "Hf": {"coordination": 6.6, "bond_A": 2.13, "bader_charge_e": 2.73, "mean_born_charge_e": 5.17, "shift_against_O_pm_per_MV_per_cm": 0.92}, "Si": {"coordination": 4.0, "bond_A": 1.652, "bader_charge_e": 3.31, "mean_born_charge_e": 3.76, "shift_against_O_pm_per_MV_per_cm": -0.01}, "O": {"coordination": 3.1, "bond_A": 2.084, "bader_charge_e": -1.4, "mean_born_charge_e": -2.55}}, "largest_shear_stress_that_the_held_shape_leaves_GPa": 1.6, "anions'_mean_tetragonal_shift_along_a_b_c_A": [0.19, 0.13, 0.06], "vacancies'_and_guest_anions'_sites": [{"what": "anion vacancy", "bonded_sites": ["Gd", "Hf", "Si", "Si"], "nearest_dopant_A": 2.1, "nearest_vacancy_A": 3.3}, {"what": "anion vacancy", "bonded_sites": ["Hf", "Hf", "Hf", "Si"], "nearest_dopant_A": 2.1, "nearest_vacancy_A": 3.3}], "effective_polar_frequency_per_cm": 270, "ions'_part_of_the_permittivity_33": {"linear": 21.0, "between fields of ±1 MV/cm": 21.0}}}, "monoclinic (P2₁/c)": {"mean_static_permittivity": {"r²SCAN+rVV10": 16.6, "r²SCAN": 17.1, "PBEsol": 17.5, "LDA": 16.7, "HSE06": 16.6}, "static_permittivity's_principal_values": {"r²SCAN+rVV10": [14.2, 17.1, 18.5], "r²SCAN": [14.7, 17.3, 19.2], "PBEsol": [15.0, 17.9, 19.6], "LDA": [14.4, 17.4, 18.4], "HSE06": [14.5, 16.6, 18.6]}, "mean_optical_permittivity": {"r²SCAN+rVV10": 4.34, "r²SCAN": 4.3, "PBEsol": 4.69, "LDA": 4.75, "HSE06": 4.04}, "Hill_bulk_and_shear_moduli_GPa": {"r²SCAN+rVV10": [151, 77]}, "gap_eV": {"r²SCAN+rVV10": 4.15, "r²SCAN": 4.24, "PBEsol": 3.74, "LDA": 3.69, "HSE06": 5.38}, "lattice_constants_A": {"r²SCAN+rVV10": [5.318, 5.204, 5.19], "r²SCAN": [5.358, 5.227, 5.191], "PBEsol": [5.32, 5.206, 5.189], "LDA": [5.226, 5.152, 5.154], "HSE06": [5.365, 5.236, 5.188]}, "what_explains_them_in_r²SCAN+rVV10": {"angles_deg": [90.0, 90.0, 100.1], "volume_per_cation_site_A3": 35.35, "density_g_per_cm3": 9.275, "by_element": {"Gd": {"coordination": 6.6, "bond_A": 2.294, "bader_charge_e": 2.21, "mean_born_charge_e": 3.94, "shift_against_O_pm_per_MV_per_cm": 0.57}, "Hf": {"coordination": 6.3, "bond_A": 2.113, "bader_charge_e": 2.71, "mean_born_charge_e": 5.05, "shift_against_O_pm_per_MV_per_cm": 0.55}, "Si": {"coordination": 4.0, "bond_A": 1.656, "bader_charge_e": 3.3, "mean_born_charge_e": 3.75, "shift_against_O_pm_per_MV_per_cm": 0.23}, "O": {"coordination": 3.0, "bond_A": 2.065, "bader_charge_e": -1.39, "mean_born_charge_e": -2.49}}, "largest_shear_stress_that_the_held_shape_leaves_GPa": 2.9, "vacancies'_and_guest_anions'_sites": [{"what": "anion vacancy", "bonded_sites": ["Hf", "Hf", "Si"], "nearest_dopant_A": 2.1, "nearest_vacancy_A": 2.8}, {"what": "anion vacancy", "bonded_sites": ["Hf", "Hf", "Si"], "nearest_dopant_A": 2.1, "nearest_vacancy_A": 2.8}], "effective_polar_frequency_per_cm": 338, "ions'_part_of_the_permittivity_33": {"linear": 12.9, "between fields of ±1 MV/cm": 12.9}}}}, "changes": {"from": "HfO2, stress-free", "the polar phase's mean static permittivity": {"r²SCAN+rVV10": 13.8, "r²SCAN": 6.8, "PBEsol": 20.5, "LDA": 3.8, "methods_agree_on_the_sign": "yes"}, "the polar phase's e33, in C/m²": {"r²SCAN+rVV10": -3.45, "r²SCAN": 0.26, "PBEsol": -5.82, "LDA": 0.01, "methods_agree_on_the_sign": "no"}, "the polar phase's d33 with its plane clamped, in pm/V": {"r²SCAN+rVV10": -15.14, "r²SCAN": -0.05, "PBEsol": -33.48, "LDA": -0.74, "methods_agree_on_the_sign": "too close to tell"}, "the tetragonal phase's mean static permittivity": {"r²SCAN+rVV10": -54.9, "r²SCAN": -96.6, "PBEsol": -59.2, "LDA": -31.4, "HSE06": -56.9, "methods_agree_on_the_sign": "yes"}, "the monoclinic phase's mean static permittivity": {"r²SCAN+rVV10": -0.7, "r²SCAN": -0.5, "PBEsol": -0.7, "LDA": -0.8, "HSE06": -0.4, "methods_agree_on_the_sign": "yes"}}, "r²SCAN+rVV10_structure_of_the_polar_phase": {"cell_A": [[10.565, 0.0, 0.0], [0.0, 10.14, 0.0], [0.0, 0.0, 10.215]], "fractional_positions": {"Gd": "0.9870 0.9990 0.0000; 0.4986 0.5107 0.5051; 0.5087 0.2567 0.2521; 0.2548 0.5011 0.7494", "Hf": "0.9858 0.9960 0.4964; 0.9956 0.7547 0.7459; 0.0042 0.7618 0.2593; 0.9929 0.4910 0.0054; 0.0138 0.4873 0.4795; 0.0288 0.2460 0.7380; 0.0175 0.2526 0.2471; 0.7682 0.0028 0.7440; 0.7634 0.0003 0.2435; 0.7362 0.7621 0.0055; 0.7229 0.7845 0.4969; 0.7654 0.4876 0.2570; 0.7247 0.2663 0.9997; 0.7342 0.2585 0.4991; 0.4752 0.9914 0.0062; 0.4827 0.9971 0.5156; 0.5171 0.7557 0.2462; 0.4815 0.4965 0.0003; 0.5074 0.2574 0.7595; 0.2632 0.9808 0.7629; 0.2682 0.9888 0.2631; 0.2072 0.7528 0.0036; 0.2254 0.7539 0.5017; 0.2644 0.4960 0.2467; 0.2368 0.2606 0.0027; 0.2549 0.2487 0.4969", "Si": "0.8039 0.4548 0.7306; 0.5094 0.7502 0.7471", "O": "0.8481 0.8545 0.8665; 0.8821 0.8576 0.6141; 0.8564 0.8674 0.3733; 0.8750 0.8486 0.1288; 0.8397 0.6086 0.7483; 0.9105 0.6057 0.3514; 0.8231 0.5962 0.0626; 0.8480 0.3776 0.8657; 0.9073 0.3853 0.6270; 0.8763 0.3574 0.3791; 0.8865 0.3634 0.1271; 0.9264 0.1010 0.8126; 0.8351 0.1088 0.5786; 0.9344 0.0902 0.3220; 0.8161 0.1092 0.0846; 0.5970 0.8352 0.8551; 0.6475 0.9313 0.6066; 0.6067 0.8907 0.3717; 0.6361 0.8996 0.1142; 0.5939 0.6855 0.6239; 0.6676 0.6485 0.3523; 0.5764 0.6576 0.0790; 0.5958 0.3842 0.8855; 0.6768 0.4052 0.6495; 0.6359 0.3936 0.3799; 0.6379 0.4040 0.1250; 0.6775 0.1508 0.8280; 0.5711 0.1748 0.5773; 0.6852 0.1469 0.3409; 0.5720 0.1550 0.0645; 0.3373 0.8703 0.9110; 0.4112 0.8548 0.6686; 0.3579 0.8591 0.4035; 0.3925 0.8693 0.1505; 0.4459 0.6233 0.8246; 0.3254 0.6147 0.5790; 0.4164 0.6065 0.3105; 0.3145 0.6021 0.0639; 0.3604 0.3608 0.8784; 0.3951 0.3532 0.6275; 0.3580 0.3715 0.3765; 0.3769 0.3716 0.1212; 0.4281 0.0910 0.8347; 0.3239 0.0850 0.5949; 0.4157 0.0933 0.3556; 0.3266 0.1009 0.0932; 0.1060 0.8742 0.8656; 0.1340 0.8819 0.6293; 0.1088 0.8887 0.3781; 0.1372 0.8833 0.1364; 0.1014 0.6280 0.8702; 0.0650 0.6395 0.5983; 0.1563 0.6385 0.3540; 0.0638 0.6444 0.1125; 0.0983 0.3727 0.8752; 0.1467 0.3777 0.6073; 0.1214 0.3857 0.3591; 0.1356 0.4011 0.1167; 0.1782 0.1438 0.8351; 0.0837 0.1464 0.5734; 0.1790 0.1518 0.3305; 0.0804 0.1671 0.0843"}}, "notes_on_the_results": {"doubts": ["In every method the polar cell lies 25 to 40% of the way from the pure phase to the tetragonal phase, so its piezoelectric constants can be far from an undistorted one's.", "The methods disagree widely on the polar phase's mean static permittivity: from 24.9 to 42.8.", "The methods disagree widely on the polar phase's e33, in C/m²: from -7.16 to -1.01.", "In every method the tetragonal cell has distorted with the cell's own period, and only 36 to 41% of the Hf and Zr that could have eight bonds keep them. That can halve its permittivity."]}, "run_times": ["one phase's search with PET-MAD, and its r²SCAN+rVV10 relaxations in our DFT code, 6 runs (94 atoms): 1,380 to 7,556 s each on 8 vCPUs (AMD EPYC).", "r²SCAN+rVV10 relaxations and responses to fields and strains, for 3 phases, in our DFT code (94 atoms): 3,175 s on 16 vCPUs (AMD EPYC).", "the phases relaxed again in r²SCAN, in our DFT code, with steps from PET-MAD (94 atoms): 327 s on 8 vCPUs (AMD EPYC).", "r²SCAN relaxations and responses to fields and strains, for 3 phases, in our DFT code (94 atoms): 1,892 s on 16 vCPUs (AMD EPYC).", "the phases relaxed again in PBEsol, in our DFT code, with steps from PET-MAD (94 atoms): 197 s on 8 vCPUs (AMD EPYC).", "PBEsol relaxations and responses to fields and strains, for 3 phases, in our DFT code (94 atoms): 1,625 s on 16 vCPUs (AMD EPYC).", "the phases relaxed again in LDA, in our DFT code, with steps from PET-MAD (94 atoms): 250 s on 8 vCPUs (AMD EPYC).", "LDA relaxations and responses to fields and strains, for 3 phases, in our DFT code (94 atoms): 1,391 s on 16 vCPUs (AMD EPYC).", "HSE06 relaxations and responses to fields and strains, for 3 phases, in our DFT code (94 atoms): 624 s on one H200."]}